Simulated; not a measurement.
{"formula": "Ti2Rh6B", "space_group": "Fm-3m", "property": "electron–phonon coupling and superconductivity", "method": {"name": "Harmonic phonons and their coupling to the electrons by linear response in r²SCAN, without spin–orbit coupling, and then the isotropic Eliashberg equations, with an assumed μ* of 0.13, the conventional value (arXiv:cond-mat/9604124), which we take at the phonons' root mean square energy", "program": "dft", "known_error": "In our tests on 39 superconductors it gave 0.3 to 5.5 times the measured transition temperature, and typically 1.3 times, on 20 its λ was typically 1.5 times the value inferred from experiment, and a few metals that hardly superconduct, or don't, got transitions of up to 12 K."}, "notes": ["The mesh of phonons stands for a supercell 11 Å wide. The electrons' smearing of 0.4 eV, with which the phonons were calculated, can hide a weak charge-density wave. For the sums over the Fermi surface, the phonons and their coupling were interpolated onto a much denser mesh.", "A transition temperature of zero means that none was found down to 0.1 K."], "structure": {"cell": {"a": 7.835}, "sites": [["Ti", "8c", 0.25, 0.25, 0.25], ["Rh", "24e", 0.2582, 0, 0], ["B", "4a", 0, 0, 0]], "relaxed_in": "r²SCAN", "starting_structure": "a calculated one from the Materials Project"}, "values": {"electron_phonon_coupling_lambda": 0.31, "lambda_by_the_element_that_moves": {"Ti": 0.05, "Rh": 0.26, "B": 0.01}, "three_lowest_branches_share_of_lambda_percent": 14, "most_strongly_coupled_share_of_the_zone_that_gives_half_of_lambda_percent": 47, "superconducting_temperature_K": 0.0, "superconducting_temperature_at_other_mu_star_K": {"0.10": 0.15, "0.16": 0}, "superconducting_temperature_anisotropic_K": 0.0, "sommerfeld_coefficient_with_phonon_enhancement_mJ_per_K2_per_mol_of_formula_units": 15, "states_of_both_spins_at_fermi_level_per_eV_per_atom": 0.54, "plasma_energy_eV": 4.6, "root_mean_square_fermi_speed_1e6_m_per_s": 0.45, "coupling_weighted_logarithmic_mean_phonon_energy_meV": 19, "coupling_weighted_root_mean_square_phonon_energy_meV": 23, "lambda_times_mean_square_phonon_energy_meV2": 160, "phonon_energy_below_which_half_of_lambda_lies_meV": 19, "highest_phonon_energy_meV": 84}, "ground_state": {"method": "r²SCAN", "program": "dft", "energy_above_hull_meV_per_atom": 0, "magnetic_order": "none"}, "notes_on_the_results": {"notes": ["With an eighth of the points on the mesh for the Fermi surface, λ comes out within 1%. The full mesh's density of states is within 3% of the converged one. The phonons' own mesh wasn't refined."]}, "run_times": {"this_property": ["r²SCAN single point, 2 runs (9 atoms): 5 s (4×4×4 k-mesh) and 9 s (9×9×9 k-mesh) on 4 vCPUs (AMD EPYC).", "r²SCAN relaxation (9 atoms, 7×7×7 k-mesh, 2 steps): 9 s on 4 vCPUs (AMD EPYC).", "r²SCAN DFPT electron–phonon coupling with its ground state, Boltzmann resistivity and Eliashberg equations (9 atoms, 6×6×6 k-mesh, 2×2×2 q-mesh, 16×16×16 fine k- and q-mesh): 11 min on 16 vCPUs (AMD EPYC).", "Together these used 2.9 vCPU-hours."]}}